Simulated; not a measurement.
{"formula": "TlSn2SbO8", "space_group": "Cmmm", "property": "electric field gradients and quadrupole couplings", "method": {"name": "r²SCAN", "program": "dft", "known_error": "In our tests on 74 crystals, 83 quadrupole couplings of various elements lay typically 10% from the measured ones, and within 25% four times in five, though small ones can be far off."}, "notes": ["The gradients are for atoms at rest. Vzz is the tensor's principal value of largest size. A coupling is the size of eQVzz/h, for the isotope's tabulated quadrupole moment Q (Stone, IAEA, INDC(NDS)-0833, 2021). A site's number counts its element's sites in the structure's order.", "Spin–orbit coupling is left out, which can move the gradients at and beside Tl, Sn and Sb. In our tests it moved some heavy elements' by next to nothing, and Bi's in Bi₂Se₃ by over half.", "We haven't compared a gradient at Tl with measurement, so the known error doesn't cover it.", "The remaining notes are on the crystal's structure and ground state.", "The gap of an oxide of Zn, Cd, In or tetravalent Sn in r²SCAN is often half the real one."], "caution": "Some of these results are doubtful; see the notes after them.", "values": {"sites": {"Tl": {"Vzz_1e21_V_per_m2": 23.9, "asymmetry": 0.49}, "Sn": {"Vzz_1e21_V_per_m2": 6.97, "asymmetry": 0.48}, "Sb": {"Vzz_1e21_V_per_m2": 7.69, "asymmetry": 0.08, "Vzz_axis": "along b (towards a neighbouring O)", "isotope": "121Sb", "quadrupole_coupling_size_MHz": 101, "highest_NQR_line_MHz": 30.2}, "O1": {"Vzz_1e21_V_per_m2": -10.5, "asymmetry": 0.16, "isotope": "17O", "quadrupole_coupling_size_MHz": 6.48, "highest_NQR_line_MHz": 1.93}, "O2": {"Vzz_1e21_V_per_m2": -12.3, "asymmetry": 0.41, "isotope": "17O", "quadrupole_coupling_size_MHz": 7.61, "highest_NQR_line_MHz": 2.21}, "O3": {"Vzz_1e21_V_per_m2": -10.8, "asymmetry": 0.83, "isotope": "17O", "quadrupole_coupling_size_MHz": 6.67, "highest_NQR_line_MHz": 1.81}}}, "structure": {"cell": {"a": 6.75, "b": 6.786, "c": 6.541}, "sites": [["Tl", "2a", 0, 0, 0], ["Sn", "4l", 0, 0.5, 0.253], ["Sb", "2d", 0, 0, 0.5], ["O", "4i", 0, 0.3179, 0], ["O", "4j", 0, 0.2997, 0.5], ["O", "8o", 0.197, 0, 0.2774]], "relaxed_in": "r²SCAN", "starting_structure": "a calculated one from the Alexandria database"}, "ground_state": {"method": "r²SCAN", "program": "dft", "energy_above_hull_meV_per_atom": 27, "magnetic_order": "none"}, "notes_on_the_results": {"notes": ["By Löwdin's projections, Sb's p orbital along the axis of Vzz holds 0.59 electrons, and the two across it 0.57 each on average. These counts move charge from anions to cations, so they compare only between sites with like neighbours, and to about 0.03 electron. In our tests an imbalance of under 0.2 electron followed the gradient poorly.", "Where the asymmetry is near 1, Vzz's sign and axis say little."]}, "run_times": {"this_property": ["r²SCAN single point with electric field gradients (12 atoms, 256 k-points): 20 s on 4 vCPUs (Intel Xeon).", "r²SCAN single point (12 atoms, 256 k-points): 29 s on 4 vCPUs (Intel Xeon).", "Together these used 3.3 vCPU-minutes."]}}